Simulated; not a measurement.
{"formula": "LiTlSnTe2", "space_group": "C2/m", "property": "Mössbauer parameters", "of": {"nucleus": "119Sn"}, "method": {"name": "r²SCAN+rVV10", "program": "dft", "known_error": "In our tests its isomer shifts missed 27 measured ones by 0.12 mm/s on average, and its splittings were typically a quarter off, and too large for tin(II)."}, "notes": ["The parameters are for atoms at rest. Velocities are for the γ ray of 23.87 keV. The splitting has the sign of eQVzz, for the excited level's tabulated quadrupole moment Q of −132 mb (Stone, IAEA, INDC(NDS)-0833, 2021).", "The isomer shift is against CaSnO₃ or SnO₂, from the density at the nucleus by a straight line that is fitted to the measured shifts of 27 sites. How well it ranks similar crystals hasn't been tested.", "Spin–orbit coupling is left out, which can move the gradients at and beside Tl, Sn and Te. In our tests it moved some heavy elements' by next to nothing, and Bi's in Bi₂Se₃ by over half.", "The remaining notes are on the crystal's structure and ground state.", "Without spin–orbit coupling, a narrow gap in r²SCAN+rVV10 of a compound of Sb, Te, Hg or Tl can be too wide as well as too narrow.", "With spin–orbit coupling a gap in r²SCAN+rVV10 is usually too narrow, so it needn't be nearer the real one than the gap without."], "structure": {"cell": {"a": 17.018, "b": 4.451, "c": 10.377, "beta": 126.42}, "sites": [["Li", "4i", 0.0652, 0, 0.1846], ["Tl", "4i", 0.1964, 0, 0.6599], ["Sn", "4i", 0.4095, 0, 0.2164], ["Te", "4i", 0.1413, 0, 0.0082], ["Te", "4i", 0.3799, 0, 0.6276]], "relaxed_in": "r²SCAN+rVV10", "starting_structure": "a calculated one from the Alexandria database"}, "values": {"sites": {"Sn": {"isomer_shift_mm_per_s": 3.1, "quadrupole_splitting_mm_per_s": 0.69, "Vzz_1e21_V_per_m2": -8.19, "asymmetry": 0.24, "Vzz_axis": "at 53° to its shortest bond (to Te)"}}}, "ground_state": {"method": "r²SCAN+rVV10", "program": "dft", "energy_above_hull_meV_per_atom": 54, "magnetic_order": "none"}, "notes_on_the_results": {"notes": ["By Löwdin's projections, Sn's valence shell holds 1.74 s and 2.05 p electrons, of which the p orbital along the axis of Vzz holds 0.77 electrons, and the two across it 0.64 each on average. These counts move charge from anions to cations, so they compare only between sites with like neighbours, and to about 0.03 electron. In our tests an imbalance of under 0.2 electron followed the gradient poorly. In a few test crystals an s electron was worth about +3.6 mm/s of shift, and a p electron −0.4."]}, "run_times": {"this_property": ["r²SCAN+rVV10 single point with electric field gradients (10 atoms, 135 k-points): 16 s on 16 vCPUs (Intel Xeon).", "r²SCAN+rVV10 single point (10 atoms, 135 k-points): 16 s on 16 vCPUs (Intel Xeon).", "Together these used 8.5 vCPU-minutes."]}}